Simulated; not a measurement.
{"formula": "Hf5Rh6Au", "space_group": "Immm", "property": "electric field gradients and quadrupole couplings", "method": {"name": "r²SCAN", "program": "dft", "known_error": "These runs use's own PAW data, which differ from the ground state's."}, "notes": ["The gradients are for atoms at rest. Vzz is the tensor's principal value of largest size. A coupling is the size of eQVzz/h, for the isotope's tabulated quadrupole moment Q (Stone, IAEA, INDC(NDS)-0833, 2021). A site's number counts its element's sites in the structure's order.", "Spin–orbit coupling is left out, which can move the gradients at and beside Hf and Au. In our tests it moved some heavy elements' by next to nothing, and Bi's in Bi₂Se₃ by over half."], "caution": "Some of these results are doubtful; see the notes after them.", "values": {"sites": {"Hf1": {"Vzz_1e21_V_per_m2": -14.1, "asymmetry": 0.39, "isotope": "177Hf", "quadrupole_coupling_size_MHz": 1147, "highest_NQR_line_MHz": 242}, "Hf2": {"Vzz_1e21_V_per_m2": 9.78, "asymmetry": 0.1, "isotope": "177Hf", "quadrupole_coupling_size_MHz": 797, "highest_NQR_line_MHz": 171}, "Hf3": {"Vzz_1e21_V_per_m2": 5.75, "asymmetry": 0.98, "isotope": "177Hf", "quadrupole_coupling_size_MHz": 469, "highest_NQR_line_MHz": 90.1}, "Rh1": {"Vzz_1e21_V_per_m2": 5.91, "asymmetry": 0.75}, "Rh2": {"Vzz_1e21_V_per_m2": -3.01, "asymmetry": 0.63}, "Au": {"Vzz_1e21_V_per_m2": -6.24, "asymmetry": 0.08, "Vzz_axis": "along b", "isotope": "197Au", "quadrupole_coupling_size_MHz": 82.5, "highest_NQR_line_MHz": 41.3}}}, "structure": {"cell": {"a": 4.452, "b": 6.922, "c": 13.114}, "sites": [["Hf", "2a", 0, 0, 0], ["Hf", "4i", 0, 0, 0.3543], ["Hf", "4j", 0.5, 0, 0.1765], ["Rh", "4h", 0, 0.2807, 0.5], ["Rh", "8l", 0, 0.2303, 0.1717], ["Au", "2d", 0.5, 0, 0.5]], "relaxed_in": "r²SCAN", "starting_structure": "a guess, made by putting other elements into another crystal's structure, and relaxing or resizing it with learned potentials"}, "ground_state": {"method": "r²SCAN", "program": "dft", "energy_above_hull_meV_per_atom": 17, "magnetic_order": "none"}, "notes_on_the_results": {"notes": ["By Löwdin's projections in the DFT code, Au's d orbitals hold 9.58 electrons, and dxy + dx²−y² − (dxz + dyz)/2 − dz² is −0.03, with z along the axis of Vzz. These counts move charge from anions to cations, so they compare only between sites with like neighbours, and to about 0.03 electron. A positive imbalance makes Vzz more positive, but uneven p orbitals, which aren't counted, often outweigh it.", "The gradient at Au is less sure than the known error says. Those of linear gold(I) were 11 to 38% too small, and those of square-planar gold(III) up to 1.9 mm/s off, most of all where the measured one is near zero.", "At Hf1, Hf2, Hf3, Rh1 and Rh2, a coarser mesh of k-points may change the gradient by up to a quarter, or by 0.04 × 10²¹ V/m² where it is small.", "Where the asymmetry is near 1, Vzz's sign and axis say little."]}, "run_times": {"this_property": ["r²SCAN single point with electric field gradients (12 atoms, 960 k-points): 1.9 min on 4 vCPUs (Intel Xeon).", "r²SCAN single point with electric field gradients on a coarser k-mesh as a check (12 atoms, 480 k-points): 2.4 min on 4 vCPUs (Intel Xeon).", "r²SCAN single point (12 atoms, 480 k-points): 22 s on 16 vCPUs (AMD EPYC).", "Together these used 23 vCPU-minutes."]}}